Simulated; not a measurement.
{"formula": "Li7W5O16", "space_group": "P1", "property": "Bader charges", "method": {"name": "r²SCAN+U (U = 3 eV on W), with Bader's analysis of the density", "program": "our DFT code", "known_error": "In our tests on over 100 crystals, our DFT code's and VASP's mean charges of an element differed by 0.01 e in the median, and by about 0.3 e at most, in perchlorates, where our DFT code's match a calculation with all the electrons."}, "notes": ["Sites are numbered by element in the order of the structure's list, and are given only where an element's atoms differ by 0.05 e or more.", "A Bader charge is not an oxidation state: in a salt it's usually smaller, and in an alloy it also counts how the atoms share the space.", "Our own script averages the atoms' charges, and gives any maximum of the density on a bond between two like atoms of a non-metal or metalloid to those atoms.", "The values leave out spin–orbit coupling.", "The remaining notes are on the crystal's structure and ground state.", "The gap in r²SCAN+U may be too narrow, but a U on Mo or W can also open a gap in a crystal that is really a metal.", "The magnetic orders were compared without spin–orbit coupling, which is strong on W, and can change which is lowest.", "r²SCAN+U can choose the wrong magnetic order, or give one to a crystal that really has none.", "A U can give moments to a compound with one d electron that really has none, as it does the metal SrVO₃, and VO₂, whose ions really pair."], "caution": "The crystal's structure or ground state is in some doubt; see the notes after the results.", "structure": {"cell": {"a": 5.919, "b": 5.897, "c": 9.767, "alpha": 90.95, "beta": 88.95, "gamma": 120.8}, "sites": [["Li", "1a", 0, 0, 0], ["Li", "1a", 0.0087, 0.5069, 0.1898], ["Li", "1a", 0.1784, 0.3143, 0.5199], ["Li", "1a", 0.2741, 0.2503, 0.2638], ["Li", "1a", 0.3404, 0.171, 0.7864], ["Li", "1a", 0.5188, 0.5126, 0.0013], ["Li", "1a", 0.6618, 0.8359, 0.7045], ["W", "1a", 0.0137, 0.5, 0.7928], ["W", "1a", 0.1543, 0.7942, 0.5024], ["W", "1a", 0.5122, 0.9967, 0.0231], ["W", "1a", 0.6985, 0.3369, 0.5031], ["W", "1a", 0.7022, 0.8249, 0.2711], ["O", "1a", 0.0328, 0.4798, 0.3856], ["O", "1a", 0.0184, 0.9784, 0.3874], ["O", "1a", 0.1592, 0.3369, 0.8681], ["O", "1a", 0.1703, 0.8177, 0.8848], ["O", "1a", 0.2852, 0.6514, 0.6435], ["O", "1a", 0.3483, 0.1478, 0.5993], ["O", "1a", 0.345, 0.1683, 0.089], ["O", "1a", 0.3772, 0.7018, 0.1514], ["O", "1a", 0.5313, -0.0136, 0.4005], ["O", "1a", 0.5566, 0.5022, 0.3958], ["O", "1a", 0.6498, 0.854, 0.9026], ["O", "1a", 0.6867, 0.3336, 0.8786], ["O", "1a", 0.8139, 0.1371, 0.1481], ["O", "1a", 0.8205, 0.6826, 0.1486], ["O", "1a", 0.8447, 0.216, 0.6364], ["O", "1a", 0.8495, 0.652, 0.6465]], "relaxed_in": "r²SCAN+U (U = 3 eV on W)", "starting_structure": "a calculated one from the Materials Project"}, "values": {"mean_charges_e": {"Li": 0.9, "W": 2.8, "O": -1.27}, "charges_of_unlike_sites_e": {"W1": 3.17, "W2": 2.5, "W3": 2.8, "W4": 2.69, "W5": 2.85, "O1": -1.26, "O2": -1.32, "O3": -1.14, "O4": -1.24, "O5": -1.28, "O6": -1.33, "O7": -1.32, "O8": -1.29, "O9": -1.28, "O10": -1.29, "O11": -1.29, "O12": -1.25, "O13": -1.29, "O14": -1.18, "O15": -1.28, "O16": -1.27}, "mean_basin_volumes_Å3": {"Li": 3.0, "W": 9.9, "O": 13.9}}, "ground_state": {"method": "r²SCAN+U", "program": "our DFT code", "energy_above_hull_meV_per_atom": 57, "magnetic_order": "antiferromagnetic"}, "notes_on_the_results": {"notes": ["The remaining notes are on the crystal's structure and ground state.", "The crystal's relaxation moved far from the starting structure.", "The lowest calculated mixture of competing phases rests on the fitted energy of W, with which that metal's compounds are usually off by 0.1 eV for each of its atoms, and seldom by over 0.3. Alloys and other metal-rich compounds of W are left out in r²SCAN+U, and one of them might lower the mixture.", "A U works against bonds between atoms of Mo or W, and favours moments in their place: in our tests with r²SCAN, it removed the pairs of MoO₂'s measured structure, and took the real La₂Mo₂O₇ from 9 to 67 meV per atom above the hull. This crystal has such bonds, so its energy above the hull is probably too high. Here such atoms have moments and lie near enough to bond, so those moments, the structure and any gap may be false."]}, "run_times": {"this_property": ["Our DFT code, r²SCAN+U single point with Bader charges (56 atoms, 84 k-points, spin-polarised): 6.3 min on 16 vCPUs (AMD EPYC)."]}}